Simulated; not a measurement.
{"formula": "Sc3Fe4Ge4", "space_group": "Immm", "property": "Bader charges", "method": {"name": "r²SCAN, with Bader's analysis of the density", "program": "our DFT code", "known_error": "In our tests on over 100 crystals, our DFT code's and VASP's mean charges of an element differed by 0.01 e in the median, and by about 0.3 e at most, in perchlorates, where our DFT code's match a calculation with all the electrons."}, "notes": ["Sites are numbered by element in the order of the structure's list, and are given only where an element's atoms differ by 0.05 e or more.", "A Bader charge is not an oxidation state: in a salt it's usually smaller, and in an alloy it also counts how the atoms share the space.", "Our own script averages the atoms' charges, and gives any maximum of the density on a bond between two like atoms of a non-metal or metalloid to those atoms.", "Electrons between the atoms, as in an electride, count as an atom's unless the density has a maximum there.", "The remaining notes are on the crystal's structure and ground state.", "r²SCAN puts the magnetic metals Cr, Fe and Co too low in energy beside many of their compounds, so one that has been made can seem unstable, most of all where that element is among its competing phases.", "r²SCAN can give a metal moments that are too large, or that the real one lacks, and can choose the wrong order."], "caution": "The crystal's structure or ground state is in some doubt; see the notes after the results.", "structure": {"cell": {"a": 4.028, "b": 6.714, "c": 12.929}, "sites": [["Sc", "2a", 0, 0, 0], ["Sc", "4j", 0.5, 0, 0.375], ["Fe", "8l", 0, 0.3198, 0.6764], ["Ge", "4h", 0, 0.1966, 0.5], ["Ge", "4i", 0, 0, 0.2249]], "relaxed_in": "r²SCAN", "starting_structure": "a calculated one, made by putting other elements into a structure from the Materials Project or the Crystallography Open Database and relaxing it with the learned potential PET-OMat"}, "values": {"mean_charges_e": {"Sc": 1.55, "Fe": -0.04, "Ge": -1.12}, "charges_of_unlike_sites_e": {"Sc1": 1.61, "Sc2": 1.52, "Ge1": -1.3, "Ge2": -0.95}, "mean_basin_volumes_Å3": {"Sc": 11.3, "Fe": 14.0, "Ge": 21.3}}, "ground_state": {"method": "r²SCAN", "program": "our DFT code", "energy_above_hull_meV_per_atom": 27, "magnetic_order": "antiferromagnetic"}, "notes_on_the_results": {"notes": ["The remaining notes are on the crystal's structure and ground state.", "In its magnetic order, a distortion shifts atoms by up to 0.01 Å, which is averaged out in the structure that is given."]}, "run_times": {"this_property": ["Our DFT code, r²SCAN single point with Bader charges (22 atoms, 256 k-points, spin-polarised): 2.2 min on 16 vCPUs (Intel Xeon)."]}}